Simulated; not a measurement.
{"formula": "FePd12Ag3", "space_group": "P4/mmm", "property": "orbital make-up of the electronic states", "method": {"name": "r²SCAN, with Löwdin's projections of the states", "program": "our DFT code", "known_error": "In our tests on 61 crystals, our DFT code and VASP agreed within 0.05 eV on a centre and 1 point on a share nine times in ten, but another choice of orbitals often changes a share by 10 to 60% of itself, and typically moves a centre by 0.1 eV, or by 0.3 for an early metal's d and 0.7 for a metal's p."}, "notes": ["Our DFT code projects the states on free atoms' orbitals, made orthogonal by Löwdin's method, and our own script averages over energy, so counts and shares are approximate.", "A shell's centre is the mean energy of the middle 80% of its filled states, over all its element's atoms, and its marks are the means around their 10% and 90% points. Its count includes its share of the bonds, so a formally empty shell has one too.", "Energies are from the Fermi level, and states are counted down to −12 eV. A shell may have gaps between its marks, so its centre is a mean and needn't be a level. Weight in a distant band can pull a mark far out, and the centre too.", "Densities of states are of both spins, and are converged to about 5%, except beside narrow peaks and in dips. Those at the Fermi level are averaged over about 0.1 eV, so beside a steep edge they take in its tail.", "The rest of the states lies in shells that aren't named, such as most elements' outer s, or in no orbital, as between the atoms. Most metals' empty p shells aren't projected on, so their neighbours' counts and shares take in part of that weight.", "The remaining notes are on the crystal's structure and ground state.", "r²SCAN puts the magnetic metals Cr, Fe and Co too low in energy beside many of their compounds, so one that has been made can seem unstable, most of all where that element is among its competing phases.", "r²SCAN can give a metal moments that are too large, or that the real one lacks, and can choose the wrong order."], "structure": {"cell": {"a": 3.939, "c": 15.65}, "sites": [["Fe", "1a", 0, 0, 0], ["Pd", "1c", 0.5, 0.5, 0], ["Pd", "1d", 0.5, 0.5, 0.5], ["Pd", "2h", 0.5, 0.5, 0.2456], ["Pd", "4i", 0, 0.5, 0.1174], ["Pd", "4i", 0, 0.5, 0.3732], ["Ag", "1b", 0, 0, 0.5], ["Ag", "2g", 0, 0, 0.246]], "relaxed_in": "r²SCAN", "starting_structure": "a calculated one from the Alexandria database"}, "values": {"filled_shells": {"Fe 3d": {"electrons_per_atom": 6.3, "centre_eV": -4.08, "lower_mark_eV": -5.5, "upper_mark_eV": -1.3}, "Pd 4d": {"electrons_per_atom": 9.3, "centre_eV": -2.45, "lower_mark_eV": -4.7, "upper_mark_eV": -0.7}, "Ag 4d": {"electrons_per_atom": 9.8, "centre_eV": -4.3, "lower_mark_eV": -5.3, "upper_mark_eV": -1.9}}, "states_at_the_fermi_level_per_eV_per_atom": 0.93, "mean_states_per_eV_per_atom_in_ranges_from_the_fermi_level": {"−1.5 to 0 eV": 1.64, "−0.3 to 0 eV": 0.97, "0 to 0.3 eV": 0.71, "0 to 1.5 eV": 0.49}, "shares_at_the_fermi_level_percent": {"Pd 4d": 81, "Fe 3d": 5, "Ag 4d": 2, "the rest": 12}, "states_at_the_fermi_level_per_eV_per_atom_of_its_element": {"Fe 3d": 0.71, "Pd 4d": 1.01, "Ag 4d": 0.09}}, "ground_state": {"method": "r²SCAN", "program": "our DFT code", "energy_above_hull_meV_per_atom": 23, "magnetic_order": "ferromagnetic"}, "notes_on_the_results": {"notes": ["Within 1.5 eV of the Fermi level the density of states, per eV and atom and averaged over about 0.1 eV, is highest (2.21) at −0.80 eV. Within 1.5 eV of the Fermi level it is lowest (0.28) at the upper end of that range."]}, "run_times": {"this_property": ["Our DFT code, r²SCAN single point with density of states, 2 runs (16 atoms, 1,445-point k-mesh for the density of states, spin-polarised): 2.2 min (243 k-points) and 2.9 min (784 k-points) on 16 vCPUs (Intel Xeon)."]}}